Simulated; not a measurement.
{"formula": "Ti2FePd9", "space_group": "P4/mmm", "property": "magnetocrystalline anisotropy and orbital moments", "method": {"name": "r²SCAN with spin–orbit coupling, in the projected form, by second variation, summed by tetrahedra", "program": "dft", "known_error": "On 20 ferromagnetic metals in our tests, given their measured structures and orders, it had the measured easy direction for 16 and the anisotropy constant within a factor of two for 10, but another order can reverse its sign. r²SCAN has no unique form for spins that can tilt. On 60 random magnets with small cells, in the DFT code but with smearing, older PAW data and coarser k-meshes, the spin–orbit part in its multicollinear form, which we trust less, differed from the projected form's by a median of 21%, and had the other sign for 6. In the projected form, second variation came within 10% of self-consistent runs for 56 of the 58 of those that had both."}, "notes": ["In the calculated order, spins are opposed in half of the Fe–Fe pairs at 3.88 Å and in all at 5.49 Å. The real crystal's pattern can be another.", "The anisotropy is for 0 K, and includes the dipolar energy. We haven't tested the orbital moments against measurements.", "An element's sites are numbered as they come in the structure.", "The remaining notes are on the crystal's structure and ground state.", "r²SCAN can give a metal moments that are too large, or that the real one lacks, and can choose the wrong order."], "structure": {"cell": {"a": 3.882, "c": 11.663}, "sites": [["Ti", "2g", 0, 0, 0.3292], ["Fe", "1a", 0, 0, 0], ["Pd", "1c", 0.5, 0.5, 0], ["Pd", "2e", 0, 0.5, 0.5], ["Pd", "2h", 0.5, 0.5, 0.334], ["Pd", "4i", 0, 0.5, 0.1678]], "relaxed_in": "r²SCAN", "starting_structure": "a calculated one from the Alexandria database"}, "values": {"anisotropy_constant_MJ_per_m3": 0.012, "anisotropy_energy_meV_per_magnetic_atom": 0.014, "easy_axis": "a", "hard_axis": "b", "direction_is_clear_of_the_k_point_error": true, "orbital_moments_μB": {"spins along a": {"Fe": 0.057, "Pd4": 0.009}, "spins along c": {"Fe": 0.057, "Pd4": 0.009}}}, "ground_state": {"method": "r²SCAN", "program": "dft", "energy_above_hull_meV_per_atom": 0, "magnetic_order": "antiferromagnetic"}, "notes_on_the_results": {"notes": ["Spin–orbit coupling is added to the collinear state by second variation. In r²SCAN the spin moments within atomic spheres are Fe ±3.65; Pd4 ±0.06 and 0.00 μB.", "The easiest direction is a. Spins along c cost 0.0135 meV per magnetic atom more, and along b, the hardest, 0.1468. The barrier between the first two is K = 0.0123 MJ/m³, to within about 0.0056 from the k-points and how they are summed. The order has less symmetry than the crystal, and this is for the domain whose spins are reversed by the shortest step along b and kept by that along a.", "In meV per magnetic atom, the energy along c less that along a is made of −0.0196 from spin–orbit coupling in second variation with smearing, +0.0113 from removing the smearing and +0.0218 from the dipolar fields between the atoms (without a sample's shape). Half the change in each element's spin–orbit energy is Ti +0.0092, Fe −0.0019, Pd −0.0337. That splits what two elements cause together equally between them, and would add up to the first part if second order were exact. Here the shares add up to −0.0263, which is far from it, so they are at best a rough guide to which element causes the anisotropy.", "Orbital moments are means over a site's atoms, projected on orthogonalised (Löwdin) atomic orbitals, in second variation, and positive where parallel to the atom's spin.", "The dipolar part is summed over the spin density of the run without spin–orbit coupling. It leaves out each atom's field on itself, taking an atom to be all the points that lie nearest to it. With touching spheres as the atoms, it would be +0.0217 meV per magnetic atom, in place of +0.0218.", "In its projected form, r²SCAN sees the spin density only along the direction that is being tested, so a tilt of the spins away from that direction has no exchange field.", "The finest k-mesh has 1,200 points. The directions' energies are summed on it by tetrahedra, which have no smearing but converge more slowly with the k-mesh. The density, the spin and orbital moments and the elements' shares have a Gaussian smearing of 0.1 eV. The PAW data and the cutoff, of 561 eV, are the defaults of the DFT code."]}, "run_times": {"this_property": ["r²SCAN single point (24 atoms, 150 k-points, spin-polarised): 36 s on 16 vCPUs (Intel Xeon).", "NumPy and SciPy, dipolar sum over the spin density: 10 s on 16 vCPUs (Intel Xeon).", "r²SCAN single point with force-theorem magnetic anisotropy, continued from the converged state (24 atoms, 150 k-points, 1,200-point k-mesh for the non-self-consistent bands, spin-polarised): 6.8 min on 16 vCPUs (Intel Xeon).", "Together these used 2.0 vCPU-hours."]}}